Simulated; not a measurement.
{"formula": "Cu(HSeO3)2", "space_group": "P2_1/c", "property": "orbital make-up of the electronic states", "method": {"name": "r²SCAN+U (U = 3 eV on Cu), with Löwdin's projections of the states", "program": "our DFT code", "known_error": "In our tests on eleven compounds of Cr to Ni, VASP's U, which acts on other orbitals than our DFT code's, gave the d states 1 to 9 points more of the valence edge, in one made the lowest empty state another band's, and moved the d states' centre up by up to 0.4 eV and the anion's p down by up to 0.6 in the five where those were compared, while another choice of orbitals often changes a share by 10 to 60% of itself."}, "notes": ["Our DFT code projects the states on free atoms' orbitals, made orthogonal by Löwdin's method, and our own script averages over energy, so counts and shares are approximate.", "A shell's centre is the mean energy of the middle 80% of its filled states, over all its element's atoms, and its marks are the means around their 10% and 90% points. Its count includes its share of the bonds, so a formally empty shell has one too.", "Energies are from the valence-band top, and states are counted down to −12 eV. A shell may have gaps between its marks, so its centre is a mean and needn't be a level. Weight in a distant band can pull a mark far out, and the centre too.", "The U lowers the filled states of the shell that it acts on and raises the empty ones, so these figures depend on its size.", "The shares of the highest filled and the lowest empty state are means over any states that are degenerate with them. Those within 0.3 eV can differ, since a flatter band nearby can outweigh that state.", "The rest of the states lies in shells that aren't named, such as most elements' outer s, or in no orbital, as between the atoms. Most metals' empty p shells aren't projected on, so their neighbours' counts and shares take in part of that weight.", "These states are calculated without spin–orbit coupling, which would split Se 4p.", "The remaining notes are on the crystal's structure and ground state.", "In our tests on ten oxides and oxychlorides of divalent Cu, the gap in r²SCAN with a U missed measured ones by 0.4 eV on average, and was from 1.0 too narrow to 0.4 too wide.", "r²SCAN+U can choose the wrong magnetic order, or give one to a crystal that really has none."], "caution": "Some of these results are doubtful; see the notes after them.", "structure": {"cell": {"a": 5.816, "b": 7.346, "c": 8.495, "beta": 130.63}, "sites": [["Cu", "2a", 0, 0, 0], ["H", "4e", 0.0714, 0.0958, 0.6666], ["Se", "4e", 0.3621, 0.6668, 0.2852], ["O", "4e", 0.0813, 0.7368, 0.037], ["O", "4e", 0.1652, 0.0167, 0.7909], ["O", "4e", 0.4207, 0.0499, 0.2448]], "relaxed_in": "r²SCAN+U (U = 3 eV on Cu)", "starting_structure": "a calculated one from the Materials Project"}, "values": {"filled_shells": {"Cu 3d": {"electrons_per_atom": 9.2, "centre_eV": -2.95, "lower_mark_eV": -5.1, "upper_mark_eV": -1.0}, "H 1s": {"electrons_per_atom": 0.4, "centre_eV": -6.77, "lower_mark_eV": -11.4, "upper_mark_eV": -2.5}, "Se 4p": {"electrons_per_atom": 2.1, "centre_eV": -4.77, "lower_mark_eV": -7.4, "upper_mark_eV": -1.2}, "O 2p": {"electrons_per_atom": 4.9, "centre_eV": -3.05, "lower_mark_eV": -7.0, "upper_mark_eV": -0.7}}, "shares_within_0.3_eV_of_the_valence_band_top_percent": {"O 2p": 75, "Cu 3d": 17, "Se 4p": 2, "the rest": 6}, "shares_within_0.3_eV_of_the_conduction_band_bottom_percent": {"Cu 3d": 67, "O 2p": 26, "Se 4p": 2, "the rest": 6}, "shares_of_the_highest_filled_state_percent": {"O 2p": 76, "Cu 3d": 17, "Se 4p": 1, "the rest": 6}, "shares_of_the_lowest_empty_state_percent": {"Cu 3d": 67, "O 2p": 24, "Se 4p": 2, "the rest": 6}}, "ground_state": {"method": "r²SCAN+U", "program": "our DFT code", "energy_above_hull_meV_per_atom": 0, "magnetic_order": "antiferromagnetic"}, "notes_on_the_results": {"notes": ["What a shell has below the lowest energy that is counted, as in the 2s bands of N, O and F, is left out, so its count can be short. That limit may run through a band here, so the marks and centres of H 1s may depend on it.", "The remaining notes are on the crystal's structure and ground state.", "The electrons with a U may settle in several states, and this is the lowest that a search found in this cell."]}, "run_times": {"this_property": ["Our DFT code, r²SCAN+U single point with density of states (44 atoms, 36 k-points, 392-point k-mesh for the density of states, spin-polarised): 2.5 min on 16 vCPUs (AMD EPYC)."]}}